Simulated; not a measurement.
{"formula": "InBO3", "space_group": "R-3c", "property": "Bader charges", "method": {"name": "r²SCAN, with Bader's analysis of the density", "program": "our DFT code", "known_error": "In our tests on over 100 crystals, our DFT code's and VASP's mean charges of an element differed by 0.01 e in the median, and by about 0.3 e at most, in perchlorates, where our DFT code's match a calculation with all the electrons."}, "notes": ["A Bader charge is not an oxidation state: in a salt it's usually smaller, and in an alloy it also counts how the atoms share the space.", "Our own script averages the atoms' charges, and gives any maximum of the density on a bond between two like atoms of a non-metal or metalloid to those atoms.", "The remaining notes are on the crystal's structure and ground state.", "The gap in r²SCAN is typically 20 to 30% too narrow, by our tests."], "structure": {"cell": {"a": 4.841, "c": 15.513}, "sites": [["In", "6b", 0, 0, 0], ["B", "6a", 0, 0, 0.25], ["O", "18e", 0.2844, 0, 0.25]], "relaxed_in": "r²SCAN", "starting_structure": "a measured one from the Crystallography Open Database"}, "values": {"mean_charges_e": {"In": 2.07, "B": 2.42, "O": -1.5}, "mean_basin_volumes_Å3": {"In": 11.3, "B": 1.5, "O": 13.2}}, "ground_state": {"method": "r²SCAN", "program": "our DFT code", "energy_above_hull_meV_per_atom": 0, "magnetic_order": "none"}, "run_times": {"this_property": ["Our DFT code, r²SCAN single point with Bader charges (10 atoms, 432 k-points): 5 s on 4 vCPUs (AMD EPYC)."]}}